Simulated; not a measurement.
{"formula": "AlP", "space_group": "F-43m", "property": "the elastic constants, and the bulk, shear and Young's moduli", "method": {"name": "small strains, starting from the crystal as relaxed in vdW-DF3-opt2", "program": "VASP 6.6.1", "run_in": "vdW-DF3-opt2", "as_run": ["VASP strained the relaxed crystal, in vdW-DF3-opt2."], "in_general": "The cell is strained slightly along each independent direction, its atoms are relaxed, and the elastic constants are read from the stresses, in the ground state's own method and magnetic order. The moduli are Hill's means for a dense polycrystal at 0 K. They say how a perfect crystal gives at first, and nothing of when it yields or breaks. Our DFT code, VASP or ABINIT gives the forces and stresses, and our own scripts fit the constants to them. Outside our DFT code they also relax the atoms, and they correct VASP's stress for its cutoff."}, "notes": ["VASP strained the relaxed crystal, in vdW-DF3-opt2."], "values": {"bulk_modulus_in_GPa": 85, "shear_modulus_in_GPa": 47, "Young's_modulus_in_GPa": 119}, "structure": {"cell": {"a": 5.486}, "sites": [["Al", "4a", 0, 0, 0], ["P", "4c", 0.25, 0.25, 0.25]], "relaxed_in": "vdW-DF3-opt2", "starting_structure": "a measured one from the Crystallography Open Database"}, "notes_on_the_results": {"notes": ["Elastic constants in GPa (atoms relaxed under strains of about 1%): C₁₁ = 127, C₁₂ = 63.8, C₄₄ = 61.5.", "A polycrystal, by Hill's mean: bulk modulus 84.9 GPa, shear modulus 47.1 GPa, Young's modulus 119 GPa, Poisson's ratio 0.27."]}, "run_times": {"this_calculation": ["The learned potential PET-OMat, finite-difference Hessian to precondition DFT's relaxation, 2 runs (2 atoms): 7 to 8 s each on 4 vCPUs (AMD EPYC).", "VASP, vdW-DF3-opt2 relaxation in a fixed cell for the elastic constants, 2 runs (2 atoms, 432 k-points, 2 steps): 23 to 24 s each on 16 vCPUs (AMD EPYC).", "Together these used 14 vCPU-minutes."]}}